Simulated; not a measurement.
{"formula": "VRh3Pt12", "space_group": "P4/mmm", "property": "magnetocrystalline anisotropy and orbital moments", "method": {"name": "r²SCAN with spin–orbit coupling, by second variation with a local stand-in for r²SCAN's exchange–correlation kernel in the spins' response", "program": "dft", "known_error": "On 20 ferromagnetic metals in our tests, given their measured structures and orders, it had the measured easy direction for 15 and the anisotropy constant within a factor of two for 10, but another order can reverse its sign."}, "notes": ["Orbital moments are means over a site's atoms, within atomic spheres, in second variation, and positive where parallel to the atom's spin.", "The finest k-mesh has 5,400 points, with 135 empty bands and a smearing of 0.1 eV.", "The anisotropy is for 0 K, and includes the dipolar energy. We haven't tested the orbital moments against measurements.", "An element's sites are numbered as they come in the structure.", "The remaining notes are on the crystal's structure and ground state.", "r²SCAN can give a metal moments that are too large, or that the real one lacks, and can choose the wrong order."], "caution": "Some of these results are doubtful; see the notes after them.", "structure": {"cell": {"a": 3.901, "c": 15.653}, "sites": [["V", "1a", 0, 0, 0], ["Rh", "1b", 0, 0, 0.5], ["Rh", "2g", 0, 0, 0.2519], ["Pt", "1c", 0.5, 0.5, 0], ["Pt", "1d", 0.5, 0.5, 0.5], ["Pt", "2h", 0.5, 0.5, 0.248], ["Pt", "4i", 0, 0.5, 0.1219], ["Pt", "4i", 0, 0.5, 0.3749]], "relaxed_in": "r²SCAN", "starting_structure": "a calculated one from the Alexandria database"}, "values": {"anisotropy_constant_MJ_per_m3": 0.25, "anisotropy_energy_meV_per_magnetic_atom": 0.37, "easy_axis": "c", "direction_is_clear_of_the_k_point_error": false, "spin_magnetisation_T": 0.13, "orbital_moments_μB": {"spins along c": {"V": 0.042, "Rh1": 0.039, "Rh2": 0.024, "Pt1": 0.045, "Pt2": 0.032, "Pt3": 0.027, "Pt4": 0.046, "Pt5": 0.043}, "spins along [110]": {"V": 0.046, "Rh1": 0.032, "Rh2": 0.026, "Pt1": 0.045, "Pt2": 0.051, "Pt3": 0.036, "Pt4": 0.043, "Pt5": 0.041}}}, "ground_state": {"method": "r²SCAN", "program": "dft", "energy_above_hull_meV_per_atom": 32, "magnetic_order": "ferrimagnetic"}, "notes_on_the_results": {"notes": ["Spin–orbit coupling is added to the collinear state by second variation. In r²SCAN the spin moments within atomic spheres are V −1.50, Rh1 0.39, Rh2 0.61, Pt1 0.14, Pt2 0.32, Pt3 0.21, Pt4 0.18, Pt5 0.29 μB. The magnetic atoms are taken to be those of V.", "The easy axis comes out as c. Spins at right angles to it, along [110], cost 0.365 meV per magnetic atom more, so K = 0.246 MJ/m³, to within about 0.268 from the k-points and their smearing. K is too near its error, so which direction is easier isn't settled.", "In meV per magnetic atom, the energy along [110] less that along c is made of +0.393 from spin–orbit coupling in second variation and −0.028 from the dipolar fields of every atom's moment (without a sample's shape). Half the change in each element's spin–orbit energy is V −0.059, Rh +0.181, Pt −0.527. That splits what two elements cause together equally between them, and would add up to the first part if second order were exact. Here the shares add up to −0.405, which is far from it, so they are at best a rough guide to which element causes the anisotropy.", "The anisotropy field 2|K|/M would be 4.9 T and the hardness 4.39, but no field, magnetic hardness or energy product is given as a value, since K's sign isn't settled.", "The DFT code's own check of how the spins respond is poor here, so second variation may be far off a self-consistent result."]}, "run_times": {"this_property": ["r²SCAN single point with force-theorem magnetic anisotropy, 3 runs (16 atoms, 200 k-points, spin-polarised): from 46 s to 8.8 min (1,600-point k-mesh for the non-self-consistent bands) on 16 vCPUs, summing to 14 min.", "pymatgen, Ewald sums of magnetic dipoles: 2 s on 4 vCPUs (Intel Xeon).", "Together these used 3.8 vCPU-hours."]}}